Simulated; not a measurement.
{"formula": "Ba6IrAg", "space_group": "P-31c", "property": "electric field gradients and quadrupole couplings", "method": {"name": "r²SCAN", "program": "dft", "known_error": "In our tests on 74 crystals, none a known magnet or with a U, 83 quadrupole couplings lay typically 10% from the measured ones, but small ones can be far off, and in four salts with nearly degenerate d orbitals Fe's Mössbauer splittings were mostly 1.6 to 3 times too large."}, "notes": ["Spin–orbit coupling is left out, which can move the gradients at and beside Ir. In our tests it moved some heavy elements' by next to nothing, and Bi's in Bi₂Se₃ by over half.", "The remaining notes are on the crystal's structure and ground state.", "r²SCAN can give a metal moments that are too large, or that the real one lacks, and can choose the wrong order."], "caution": "Some of these results are doubtful; see the notes after them.", "values": {"sites": null}, "structure": {"cell": {"a": 7.923, "c": 15.257}, "sites": [["Ba", "12i", 0.0013, 0.3144, 0.6172], ["Ir", "2b", 0, 0, 0], ["Ag", "2c", "1/3", "2/3", 0.25]], "relaxed_in": "r²SCAN", "starting_structure": "a calculated one from the Alexandria database"}, "ground_state": {"method": "r²SCAN", "program": "dft", "energy_above_hull_meV_per_atom": 23, "magnetic_order": "ferromagnetic", "kind_of_order_is_decided_in_this_method": false}, "notes_on_the_results": {"notes": ["The run for the nuclei lost most of the crystal's weak moments, so its values aren't those of the magnetic state.", "The gradients are for atoms at rest. Vzz is the tensor's principal value of largest size, in 10²¹ V/m², and η its asymmetry. C_Q is the size of eQVzz/h, for ¹⁹¹Ir, which has spin 3/2 and Q = +816 mb (Stone, IAEA, INDC(NDS)-0833, 2021). None is given as a value, since a gradient at Ir didn't settle.", "The gradient at Ir didn't settle, since its Vzz of about +0.15 changes by 0.55 on a coarser mesh of k-points.", "Vzz at other sites: Ba −6.60, Ag −0.15. Vzz at Ag is unsure, since it changes much with the k-points.", "At another element's site that isn't called unsure, a coarser mesh of k-points may change the gradient by up to a quarter, or by 0.04 × 10²¹ V/m² where it is small.", "The remaining notes are on the crystal's structure and ground state.", "The magnetic order is undecided, since a rougher run with opposed spins, which are slight within the atomic spheres, ended near or below parallel spins and wasn't followed up."]}, "run_times": {"this_property": ["r²SCAN single point with electric field gradients (16 atoms, 320 k-points, spin-polarised, 800 eV cutoff): 15 min on 16 vCPUs (AMD EPYC).", "r²SCAN single point with electric field gradients (16 atoms, 150 k-points, spin-polarised, 800 eV cutoff): 21 min on 32 vCPUs (AMD EPYC).", "Together these used 15 vCPU-hours."]}}